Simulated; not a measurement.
{"formula": "Ag2GeS3", "space_group": "Cmc2_1", "property": "point defect", "of": {"defect": "interstitial H"}, "method": {"name": "HSE06 supercell at one k-point, with the atoms held where r²SCAN left them after a search in PBEsol, and corrected for its size", "program": "VASP 6.6.1, with our DFT code for the band gap and the permittivities, and pydefect 0.10.1 for the correction", "known_error": "Hydrogen's levels were 0.09 eV from measured ones on average in eight semiconductors."}, "notes": ["Charges from +1 to −1 were calculated, in a supercell of 48 atoms whose images lie 9.5 Å apart. There, at one mean-value k-point, away from Γ, VASP relaxed 13 defect structures with PBEsol, and then, with r²SCAN, the best at each charge that the defect held. A relaxation stops, often at its first step in the second functional, once it is predicted to gain under 4 meV more in the first or 8 meV in the second, and that gain is counted. One that runs out of steps may have up to 50 meV left. The size correction (after Kumagai and Oba) uses a static permittivity of 9.7 to 11.6 by axis.", "Only its likeliest places were calculated, so a lower one may have been missed. Only the nearest neighbours are listed, so longer bonds may be left out.", "The remaining notes are on the crystal's structure and ground state.", "r²SCAN puts Cu's and Ag's filled d levels too high, so such a compound's gap is typically 0.6 to 1.1 eV too narrow, and can close."], "caution": "The crystal's structure or ground state is in some doubt; see the notes after the results.", "values": {"host_band_gap_eV": 1.64, "stable_charges": [1, -1], "transition_levels": [{"charges": "+1/-1", "above_valence_band_eV": 1.3, "below_conduction_band_eV": 0.33}]}, "structure": {"cell": {"a": 11.814, "b": 7.04, "c": 6.451}, "sites": [["Ag", "8b", 0.1549, 0.1475, 0], ["Ge", "4a", 0, 0.3407, 0.4713], ["S", "4a", 0, 0.3592, 0.8348], ["S", "8b", 0.1565, 0.1956, 0.3889]], "relaxed_in": "r²SCAN", "starting_structure": "a calculated one from the Materials Project"}, "ground_state": {"method": "r²SCAN", "program": "our DFT code", "energy_above_hull_meV_per_atom": 5, "magnetic_order": "none"}, "notes_on_the_results": {"notes": ["VASP then ran HSE06 on three of the defect's structures and on the perfect cell, with the atoms held. Those are the states that were stable in r²SCAN or might become so, and the hybrid hasn't tested any other charge. The valence-band top is the perfect cell's highest level, moved by r²SCAN's step from its k-point to the true top, and the gap of 1.6 eV is HSE06's by our DFT code.", "As the Fermi level rises through the gap, the defect's charge goes from +1 to −1. (+1/−1) lies 1.30 eV above the valence-band top and 0.33 eV below the conduction-band bottom. It takes more than one electron at once (negative U), and there the charge 0 lies 0.23 eV higher.", "Counting from the valence-band top, the study from r²SCAN's energies, in the same gap, has (+1/−1) at 1.23 eV.", "At a charge of +1, it has 1 S at 1.37 Å, and one Ag atom has moved 0.8 Å away from it. At a charge of −1, it has 1 Ge at 1.56 Å, and one Ge atom has moved 1.1 Å towards it.", "The remaining notes are on the crystal's structure and ground state.", "The crystal lies 5 meV per atom above another structure of this formula, one from our own calculations in space group Cc."]}, "run_times": {"this_property": ["Our DFT code, r²SCAN single point (12 atoms, 36 k-points): 9 s on 4 vCPUs (AMD EPYC).", "Our DFT code, HSE06 single point with band energies (12 atoms, 64 k-points, bands at 1 k-point): 72 s on 16 vCPUs (AMD EPYC).", "Our DFT code, r²SCAN single point with band energies (12 atoms, 105 k-points, bands at 4 k-points): 18 s on 4 vCPUs (AMD EPYC).", "Our DFT code, r²SCAN DFPT Γ-point phonons, permittivity and Born charges with their ground state (12 atoms, 96 k-points, further k-points of its own for the field's response): 1.7 min on 16 vCPUs (AMD EPYC).", "pydefect, finite-size charge corrections, 19 runs: 2 to 3 s each on 4 vCPUs, summing to 42 s.", "Its runs, timed or not, include those on the perfect crystal, and the semilocal search for the defect's structures."]}}